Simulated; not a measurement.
{"formula": "SrCa2PbS4", "space_group": "Imma", "property": "electric field gradients and quadrupole couplings", "method": {"name": "r²SCAN+rVV10", "program": "dft", "known_error": "In our tests on 74 crystals, 83 quadrupole couplings of various elements lay typically 10% from the measured ones, and within 25% four times in five, though small ones can be far off."}, "notes": ["The gradients are for atoms at rest. Vzz is the tensor's principal value of largest size. A coupling is the size of eQVzz/h, for the isotope's tabulated quadrupole moment Q (Stone, IAEA, INDC(NDS)-0833, 2021). A site's number counts its element's sites in the structure's order.", "Spin–orbit coupling is left out, which can move the gradients at and beside Pb. In our tests it moved some heavy elements' by next to nothing, and Bi's in Bi₂Se₃ by over half.", "We haven't compared a gradient at Pb with measurement, so the known error doesn't cover it.", "The remaining notes are on the crystal's structure and ground state.", "The gap in r²SCAN+rVV10 is typically 20 to 30% too narrow, by our tests.", "With spin–orbit coupling a gap in r²SCAN+rVV10 is usually too narrow, so it needn't be nearer the real one than the gap without."], "values": {"sites": {"Sr": {"Vzz_1e21_V_per_m2": 1.25, "asymmetry": 0.09, "isotope": "87Sr", "quadrupole_coupling_size_MHz": 9.21, "highest_NQR_line_MHz": 1.53}, "Ca1": {"Vzz_1e21_V_per_m2": -0.48, "asymmetry": 0.14, "isotope": "43Ca", "quadrupole_coupling_size_MHz": 0.47, "highest_NQR_line_MHz": 0.101}, "Ca2": {"Vzz_1e21_V_per_m2": -0.39, "asymmetry": 0.07, "isotope": "43Ca", "quadrupole_coupling_size_MHz": 0.388, "highest_NQR_line_MHz": 0.083}, "Pb": {"Vzz_1e21_V_per_m2": -0.75, "asymmetry": 0.36}, "S1": {"Vzz_1e21_V_per_m2": -3.03, "asymmetry": 0.26, "Vzz_axis": "along c (along its bonds to Ca and Sr)", "isotope": "33S", "quadrupole_coupling_size_MHz": 5.08, "highest_NQR_line_MHz": 2.57}, "S2": {"Vzz_1e21_V_per_m2": 3.03, "asymmetry": 0.07, "Vzz_axis": "along c (along its bonds to Ca and Pb)", "isotope": "33S", "quadrupole_coupling_size_MHz": 5.08, "highest_NQR_line_MHz": 2.54}}}, "structure": {"cell": {"a": 8.236, "b": 8.27, "c": 11.67}, "sites": [["Sr", "4a", 0, 0, 0], ["Ca", "4b", 0, 0, 0.5], ["Ca", "4c", 0.25, 0.25, 0.25], ["Pb", "4d", 0.25, 0.25, 0.75], ["S", "8h", 0, 0.0108, 0.2548], ["S", "8i", 0.2407, 0.25, 0.4948]], "relaxed_in": "r²SCAN+rVV10", "starting_structure": "a calculated one from the Alexandria database"}, "ground_state": {"method": "r²SCAN+rVV10", "program": "dft", "energy_above_hull_meV_per_atom": 21, "magnetic_order": "none"}, "notes_on_the_results": {"notes": ["By Löwdin's projections, S1's p orbital along the axis of Vzz holds 1.68 electrons, and the two across it 1.59 each on average; S2's p orbital along the axis of Vzz holds 1.57 electrons, and the two across it 1.66 each on average. These counts move charge from anions to cations, so they compare only between sites with like neighbours, and to about 0.03 electron. In our tests an imbalance of under 0.2 electron followed the gradient poorly."]}, "run_times": {"this_property": ["r²SCAN+rVV10 single point with electric field gradients (16 atoms, 5×5×5 k-mesh): 8 s on 16 vCPUs (Intel Xeon).", "r²SCAN+rVV10 single point (16 atoms, 5×5×5 k-mesh): 15 s on 16 vCPUs (Intel Xeon).", "Together these used 6.1 vCPU-minutes."]}}